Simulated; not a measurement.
{"formula": "MnPS3", "space_group": "C2/m", "property": "one free layer's structure and bands, and the energy to peel it off the crystal", "method": {"name": "r²SCAN+rVV10, with HSE06 for the gap that is marked so", "program": "dft", "known_error": "Layers with moments or a Hubbard U are all but untested against measurement, and in our tests of r²SCAN+rVV10 on others its exfoliation energies lay within the wide scatter of measurements for three crystals and 35% under the one measurement for a fourth, the gaps of 11 monolayers were on average a fifth narrower than tunnelling spectra give on a substrate (which itself narrows them), and the ionisation energies of three dichalcogenides were within 0.15 eV of the usual values on a substrate, so that with the narrow gaps their affinities came out 0.4 to 0.6 eV too large, while wide-gap BN's ionisation energy was 1.5 eV too small. Those tests were all without HSE06."}, "notes": ["The layer's values leave out spin–orbit coupling.", "The free layer keeps the order of spins that it has within the crystal, and no other was tried.", "The layer was relaxed with about 14 Å of vacuum between its images, keeping its symmetry, and wasn't tested for distortions or unstable vibrations. Its cell is converged to about 0.3% by its stress, with any steps made between relaxations in fixed cells.", "The space group and the ground state are the bulk crystal's, as are the sizes of the errors in the later notes, though their warnings about the method hold for the layer too.", "The remaining notes are on the crystal's structure and ground state.", "Without a U, the gap in r²SCAN+rVV10 of a compound with moments on an open d shell can be several times too narrow.", "r²SCAN+rVV10 can choose the wrong magnetic order, or give one to a crystal that really has none."], "caution": "Some of these results are doubtful; see the notes after them.", "structure": {"free_layer": {"layer_group_in_its_standard_setting": "p-31m", "cell": {"a": 6.031, "b": 6.031, "gamma": 120.0}, "columns": ["element", "x", "y", "height_Å", "moment_within_its_sphere_μB"], "atoms": [["Mn", 0.3333, 0.6667, 0.0, -4.34], ["Mn", 0.6667, 0.3333, 0.0, 4.34], ["P", 0.0, 0.0, -1.098, 0.0], ["P", 0.0, 0.0, 1.098, 0.0], ["S", 0.0, 0.3252, -1.62, 0.0], ["S", 0.3252, 0.0, -1.62, 0.0], ["S", 0.6748, 0.6748, -1.62, 0.0], ["S", 0.0, 0.6748, 1.62, 0.0], ["S", 0.3252, 0.3252, 1.62, 0.0], ["S", 0.6748, 0.0, 1.62, 0.0]], "relaxed_in": "r²SCAN+rVV10"}, "bulk_crystal": {"cell": {"a": 6.03, "b": 10.449, "c": 6.781, "beta": 107.02}, "sites": [["Mn", "4g", 0, 0.1673, 0], ["P", "4i", 0.4438, 0, 0.8305], ["S", "4i", 0.2558, 0, 0.248], ["S", "8j", 0.2449, 0.3373, 0.2497]], "relaxed_in": "r²SCAN+rVV10", "starting_structure": "a calculated one from the Materials Project"}}, "values": {"exfoliation_energy_meV_per_Å2": 16.2, "exfoliation_energy_meV_per_atom": 51, "layer_band_gap_eV": 2.07, "layer_gap_is_direct": true, "layer_valence_top_at": "K", "layer_conduction_bottom_at": "K", "layer_band_gap_hse06_eV": 3.12, "layer_ionisation_energy_eV": 6.2, "layer_electron_affinity_eV": 4.13, "layer_magnetic_order": "antiferromagnetic", "layer_thickness_between_outermost_nuclei_Å": 3.24, "layer_strain_when_freed_percent": 0.0, "layer_spacing_in_the_crystal_Å": 6.48, "shortest_contact_between_layers_Å": 3.78}, "ground_state": {"method": "r²SCAN+rVV10", "program": "dft", "energy_above_hull_meV_per_atom": 0, "magnetic_order": "antiferromagnetic"}, "notes_on_the_results": {"notes": ["Where the edges lie is less sure than the gap, since other valleys may come close.", "In HSE06, by the DFT code, at the same positions and without spin–orbit coupling, the layer's gap is 3.12 eV. The crystal's gap in HSE06 is 2.94 eV.", "The shortest contact between the crystal's layers is P–S, which may be partly a chemical bond, unlike those in the van der Waals crystals of our tests."]}, "run_times": {"this_property": ["r²SCAN+rVV10 single point, 6 runs (10 atoms, spin-polarised): from 18 s (16 k-points, cell with vacuum) to 45 s (80 k-points) on 4 vCPUs, summing to 3.6 min.", "r²SCAN+rVV10 single point, 2 runs (10 atoms, 80 k-points, spin-polarised): 15 to 30 s each on 16 vCPUs.", "r²SCAN+rVV10 relaxation in a fixed cell, 2 runs (10 atoms, 16 k-points, spin-polarised, cell with vacuum): 13 s (3 steps) and 41 s (4 steps) on 16 vCPUs (AMD EPYC).", "r²SCAN+rVV10 single point with band energies, 2 runs (10 atoms, 16 k-points, spin-polarised, cell with vacuum): 11 s (bands at 15 k-points) and 17 s (bands at 18 k-points) on 16 vCPUs.", "HSE06 single point with band energies, 2 runs (10 atoms, spin-polarised): 67 s (36 k-points, bands at 3 k-points) and 93 s (12 k-points, bands at 2 k-points, cell with vacuum) on 16 vCPUs (AMD EPYC).", "Together these used 91 vCPU-minutes."]}}